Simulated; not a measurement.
{"formula": "RbPb2YF8", "space_group": "Pmmm", "property": "relaxed structure and formation energy", "method": {"name": "r²SCAN", "program": "dft", "known_error": "On oxides and halides in our tests, it missed measured formation enthalpies by 0.07 eV per atom and volumes by 1% on average. Its competing phases and elements may have used any of our builds. Put on one zero, their energies agreed within 0.13 meV per atom in nine of ten, but about one magnetic run in fifty ended in another state."}, "notes": ["A learned potential took the relaxation's first steps, and DFT finished it. No distortion of lower symmetry was looked for, except any that an order of spins or orbitals brings, so the crystal may be unstable against one.", "The values with spin–orbit coupling rest on a further run, with no atom moved. All the others leave it out. In our tests on four compounds of Pb, formation energies lay 0.12 eV per atom below measured enthalpies on average without the coupling, and 0.03 below with it.", "The hull is built from a list of measured and predicted phases of these elements, in the same method. Most of those were relaxed by a learned potential and then loosely by DFT, which in a few left the potential's cell as it was.", "In our tests the cohesive energies of 22 transition metals missed by 0.4 eV per atom on average, and a compound carries its elements' errors in proportion.", "Without spin–orbit coupling, which lowers free atoms of Tl, Pb, Bi and Po, the cohesive energy is too high.", "A label such as F1 counts that element's sites, in the structure's order.", "The formation energy is relative to bcc Rb, fcc Pb, hcp Y (ferromagnetic in r²SCAN, unlike the real metal; the moments lower that metal by about 40 meV per Y atom) and F₂ molecules.", "Our list of phases has no other structure of this formula, so none was compared.", "The gap of a halide in r²SCAN is typically 25 to 35% too narrow, by our tests.", "With spin–orbit coupling a gap in r²SCAN is usually too narrow, so it needn't be nearer the real one than the gap without."], "structure": {"cell": {"a": 4.085, "b": 6.031, "c": 8.227}, "sites": [["Rb", "1a", 0, 0, 0], ["Pb", "2t", 0.5, 0.5, 0.2467], ["Y", "1c", 0, 0, 0.5], ["F", "2o", 0.5, 0.2878, 0], ["F", "2p", 0.5, 0.2025, 0.5], ["F", "4u", 0, 0.2428, 0.2913]], "relaxed_in": "r²SCAN", "before_relaxation": {"source": "a calculated one from the Alexandria database", "space_group": "Pmmm", "cell": {"a": 4.147, "b": 6.076, "c": 8.354}, "sites": [["Rb", "1a", 0, 0, 0], ["Pb", "2t", 0.5, 0.5, 0.246], ["Y", "1c", 0, 0, 0.5], ["F", "2o", 0.5, 0.2864, 0], ["F", "2p", 0.5, 0.2035, 0.5], ["F", "4u", 0, 0.2435, 0.2924]]}}, "values": {"formation_energy_eV_per_atom": -3.246, "energy_above_hull_meV_per_atom": 38, "cohesive_energy_eV_per_atom": 4.71, "band_gap_eV": 4.8, "gap_is_direct": false, "least_direct_gap_eV": 4.99, "density_g_per_cm3": 6.07, "volume_Å3_per_atom": 16.89, "magnetic_order": "none", "formation_energy_with_spin_orbit_eV_per_atom": -3.182, "band_gap_with_spin_orbit_eV": 4.43, "least_direct_gap_with_spin_orbit_eV": 4.62, "dimensions_of_bonding": 3, "is_polar": false, "nearest_neighbours_Å": {"Y–F": 2.26, "Pb–F": 2.4, "Rb–F": 2.68}, "neighbours": {"Rb": "8 F (4 at 2.68 and 4 at 2.81 Å) [RbF₈ cube]", "Pb": "8 F (2 at 2.40, 4 at 2.59 and 2 at 2.75 Å) [distorted PbF₈ cube]", "Y": "8 F (4 at 2.26 and 4 at 2.38 Å) [YF₈ cube]", "F1": "2 Pb at 2.40 Å (116° apart) and 2 Rb at 2.68 Å", "F2": "2 Y at 2.38 Å (118° apart) and 2 Pb at 2.75 Å", "F3": "1 Y at 2.26 Å, 2 Pb at 2.59 Å and 1 Rb at 2.81 Å"}, "lowest_mixture_of_other_formulas": [{"formula": "PbF2", "space_group": "Fm-3m", "share_of_atoms": 0.333, "formation_energy_eV_per_atom": -2.557, "structure_is_from": "the Materials Project"}, {"formula": "Pb4Y3F17", "space_group": "P1", "share_of_atoms": 0.333, "formation_energy_eV_per_atom": -3.548, "structure_is_from": "the Materials Project"}, {"formula": "Rb2YF5", "space_group": "Pnma", "share_of_atoms": 0.333, "formation_energy_eV_per_atom": -3.746, "structure_is_by_analogy": true}], "energy_above_that_mixture_meV_per_atom": 38}, "notes_on_the_results": {"notes": ["Through its 8 F, Pb shares edges with 4 Pb and 4 Y. Through its 8 F, Y shares edges with 8 Pb and 2 Y. That count leaves out Rb.", "No moments survive from a start with parallel spins.", "The band gap is indirect, from the zone-boundary point k = (0.5, 0.5, 0.5) to the zone-boundary point k = (0, 0.5, 0). The least direct gap lies at the zone-boundary point k = (0, 0.5, 0). Here k is in the reciprocal axes of the conventional cell."]}, "run_times": {"relaxation_and_ground_state": ["The learned potential PET-MAD, first guess at the structure, which DFT may not use (12 atoms): 11 s on 4 vCPUs (AMD EPYC).", "r²SCAN single point, 3 runs (12 atoms): from 7 s (36 k-points) to 15 s (200 k-points) on 4 vCPUs (Intel Xeon), summing to 36 s.", "r²SCAN relaxation (12 atoms, 48 k-points, 5 steps): 16 s on 4 vCPUs (Intel Xeon).", "r²SCAN single point with band energies, 2 runs (12 atoms, 48 k-points): 15 s (bands at 8 k-points) and 18 s (bands at 82 k-points) on 4 vCPUs (Intel Xeon).", "r²SCAN+SOC single point with band energies, 2 runs (12 atoms, 36 k-points): 9 s (bands at 13 k-points) and 14 s (with a search for the band edges over many further k-points) on 16 vCPUs (Intel Xeon).", "Together these used 13 vCPU-minutes."]}}